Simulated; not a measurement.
{"formula": "Zn(NH3)CO3", "space_group": "Pna2_1", "property": "Raman spectrum", "method": {"name": "harmonic modes at Γ, from force constants by displacements in r²SCAN+rVV10, and Born charges and Raman tensors by perturbation theory in r²SCAN, with Placzek's formula for a powder's areas at 532 nm and 300 K, off resonance", "program": "The DFT code, with our own scripts for the modes, their symmetries and their areas", "known_error": "In our tests on 40 insulators, half of 110 measured Raman lines were met within 1.4%, and nine in ten within 7%; the line of largest area was the one that is measured strongest in 8 of 10 crystals (whose spectra we took from memory), and no efficiency was set against a measured one."}, "notes": ["Strongest means of largest area. Widths aren't calculated, and a narrow line may stand taller.", "Only a few kinds of bond are examined in naming a mode's motion, so it may also stretch others.", "Polar modes are given at their transverse frequencies, with only the Raman area that is scattered within about 15 cm⁻¹ of those. Their longitudinal and oblique waves scatter at other frequencies, and are left out of the lines, the total and the shares.", "Stability away from Γ wasn't calculated.", "The remaining notes are on the crystal's structure and ground state.", "The gap in r²SCAN+rVV10 is typically 20 to 30% too narrow, by our tests."], "caution": "The crystal's structure or ground state is in some doubt; see the notes after the results.", "values": {"lines_allowed_by_symmetry": 105, "strongest_line_cm-1": 3368, "strongest_line_percent_of_area": 21, "strongest_line_efficiency_1e-9_per_cm_per_sr": 65, "total_efficiency_1e-9_per_cm_per_sr": 300, "lines": [{"frequency_cm-1": 45, "symmetry": "A2", "area_percent_of_strongest": null, "kinetic_energy_and_motion": "Zn 52%, O 28%"}, {"frequency_cm-1": 49, "symmetry": "A1", "area_percent_of_strongest": null, "kinetic_energy_and_motion": "Zn 54%, O 29%"}, {"frequency_cm-1": 70, "symmetry": "B2", "area_percent_of_strongest": 4, "kinetic_energy_and_motion": "Zn 53%, O 35%"}, {"frequency_cm-1": 70, "symmetry": "B1", "area_percent_of_strongest": "<1", "kinetic_energy_and_motion": "Zn 47%, O 32%"}, {"frequency_cm-1": 77, "symmetry": "A1", "area_percent_of_strongest": 2, "kinetic_energy_and_motion": "Zn 56%, O 30%"}, {"frequency_cm-1": 78, "symmetry": "B1", "area_percent_of_strongest": 2, "kinetic_energy_and_motion": "Zn 38%, O 36%"}, {"frequency_cm-1": 81, "symmetry": "A2", "area_percent_of_strongest": "<1", "kinetic_energy_and_motion": "O 49%, Zn 27%"}, {"frequency_cm-1": 94, "symmetry": "A2", "area_percent_of_strongest": 4, "kinetic_energy_and_motion": "O 55%, Zn 19%"}, {"frequency_cm-1": 102, "symmetry": "B2", "area_percent_of_strongest": "<1", "kinetic_energy_and_motion": "Zn 57%, O 36%"}, {"frequency_cm-1": 121, "symmetry": "B2", "area_percent_of_strongest": 15, "kinetic_energy_and_motion": "O 74%; turns CO₃ groups"}, {"frequency_cm-1": 122, "symmetry": "A1", "area_percent_of_strongest": 23, "kinetic_energy_and_motion": "O 78%"}, {"frequency_cm-1": 129, "symmetry": "A2", "area_percent_of_strongest": "<1", "kinetic_energy_and_motion": "Zn 57%, O 37%"}, {"frequency_cm-1": 135, "symmetry": "B1", "area_percent_of_strongest": 9, "kinetic_energy_and_motion": "O 61%, Zn 29%"}, {"frequency_cm-1": 136, "symmetry": "A1", "area_percent_of_strongest": 34, "kinetic_energy_and_motion": "O 64%"}, {"frequency_cm-1": 137, "symmetry": "B2", "area_percent_of_strongest": 8, "kinetic_energy_and_motion": "O 47%, Zn 22%, N 19%"}, {"frequency_cm-1": 146, "symmetry": "A2", "area_percent_of_strongest": "<1", "kinetic_energy_and_motion": "O 41%, Zn 34%, N 17%"}, {"frequency_cm-1": 151, "symmetry": "B1", "area_percent_of_strongest": 17, "kinetic_energy_and_motion": "O 78%; turns CO₃ groups"}, {"frequency_cm-1": 155, "symmetry": "A1", "area_percent_of_strongest": 4, "kinetic_energy_and_motion": "N 42%, O 27%, Zn 16%"}, {"frequency_cm-1": 162, "symmetry": "A2", "area_percent_of_strongest": 1, "kinetic_energy_and_motion": "N 43%, Zn 31%, H 18%; shifts NH₃ groups"}, {"frequency_cm-1": 164, "symmetry": "B2", "area_percent_of_strongest": 1, "kinetic_energy_and_motion": "N 38%, O 31%, H 16%"}, {"frequency_cm-1": 178, "symmetry": "A1", "area_percent_of_strongest": 10, "kinetic_energy_and_motion": "O 64%, N 18%; turns CO₃ groups"}, {"frequency_cm-1": 184, "symmetry": "B1", "area_percent_of_strongest": 6, "kinetic_energy_and_motion": "N 49%, Zn 23%, H 23%; shifts NH₃ groups"}, {"frequency_cm-1": 187, "symmetry": "B2", "area_percent_of_strongest": 4, "kinetic_energy_and_motion": "N 44%, O 30%; shifts NH₃ groups"}, {"frequency_cm-1": 196, "symmetry": "A2", "area_percent_of_strongest": "<1", "kinetic_energy_and_motion": "O 78%; turns CO₃ groups"}, {"frequency_cm-1": 197, "symmetry": "B1", "area_percent_of_strongest": "<1", "kinetic_energy_and_motion": "O 34%, N 32%, Zn 19%"}, {"frequency_cm-1": 205, "symmetry": "A1", "area_percent_of_strongest": 2, "kinetic_energy_and_motion": "N 60%, H 21%; shifts NH₃ groups"}, {"frequency_cm-1": 206, "symmetry": "B1", "area_percent_of_strongest": 2, "kinetic_energy_and_motion": "O 47%, N 34%"}, {"frequency_cm-1": 218, "symmetry": "A2", "area_percent_of_strongest": 2, "kinetic_energy_and_motion": "N 48%, O 32%, H 17%; shifts NH₃ groups"}, {"frequency_cm-1": 221, "symmetry": "B2", "area_percent_of_strongest": "<1", "kinetic_energy_and_motion": "O 44%, N 34%"}, {"frequency_cm-1": 273, "symmetry": "A1", "area_percent_of_strongest": 1, "kinetic_energy_and_motion": "H 69%; turns NH₃ groups"}, {"frequency_cm-1": 276, "symmetry": "B2", "area_percent_of_strongest": 3, "kinetic_energy_and_motion": "H 92%; turns NH₃ groups"}, {"frequency_cm-1": 277, "symmetry": "B1", "area_percent_of_strongest": "<1", "kinetic_energy_and_motion": "H 92%; turns NH₃ groups"}, {"frequency_cm-1": 280, "symmetry": "A2", "area_percent_of_strongest": 1, "kinetic_energy_and_motion": "H 88%; turns NH₃ groups"}, {"frequency_cm-1": 290, "symmetry": "B2", "area_percent_of_strongest": "<1", "kinetic_energy_and_motion": "O 59%, Zn 25%; shifts CO₃ groups"}, {"frequency_cm-1": 291, "symmetry": "A1", "area_percent_of_strongest": 1, "kinetic_energy_and_motion": "O 44%, Zn 25%, H 21%"}, {"frequency_cm-1": 318, "symmetry": "B1", "area_percent_of_strongest": "<1", "kinetic_energy_and_motion": "O 56%, Zn 30%"}, {"frequency_cm-1": 319, "symmetry": "A2", "area_percent_of_strongest": 3, "kinetic_energy_and_motion": "O 64%; shifts CO₃ groups"}, {"frequency_cm-1": 321, "symmetry": "B2", "area_percent_of_strongest": "<1", "kinetic_energy_and_motion": "O 73%; shifts CO₃ groups"}, {"frequency_cm-1": 331, "symmetry": "A1", "area_percent_of_strongest": 1, "kinetic_energy_and_motion": "O 57%, Zn 26%"}, {"frequency_cm-1": 332, "symmetry": "A2", "area_percent_of_strongest": "<1", "kinetic_energy_and_motion": "O 66%, Zn 17%; shifts CO₃ groups"}, {"frequency_cm-1": 335, "symmetry": "B1", "area_percent_of_strongest": 1, "kinetic_energy_and_motion": "O 70%; shifts CO₃ groups"}, {"frequency_cm-1": 378, "symmetry": "A1", "area_percent_of_strongest": 35, "kinetic_energy_and_motion": "O 86%; turns CO₃ groups"}, {"frequency_cm-1": 381, "symmetry": "B1", "area_percent_of_strongest": 9, "kinetic_energy_and_motion": "O 80%; turns CO₃ groups"}, {"frequency_cm-1": 381, "symmetry": "A2", "area_percent_of_strongest": 1, "kinetic_energy_and_motion": "O 74%, Zn 21%; turns CO₃ groups"}, {"frequency_cm-1": 393, "symmetry": "B2", "area_percent_of_strongest": 1, "kinetic_energy_and_motion": "O 70%, Zn 24%; turns CO₃ groups"}, {"frequency_cm-1": 452, "symmetry": "A1", "area_percent_of_strongest": 15, "kinetic_energy_and_motion": "N 67%, Zn 17%, H 16%; shifts NH₃ groups"}, {"frequency_cm-1": 453, "symmetry": "A2", "area_percent_of_strongest": 1, "kinetic_energy_and_motion": "N 64%, Zn 19%; shifts NH₃ groups"}, {"frequency_cm-1": 454, "symmetry": "B1", "area_percent_of_strongest": 2, "kinetic_energy_and_motion": "N 67%, Zn 18%; shifts NH₃ groups"}, {"frequency_cm-1": 457, "symmetry": "B2", "area_percent_of_strongest": 2, "kinetic_energy_and_motion": "N 67%, Zn 17%; shifts NH₃ groups"}, {"frequency_cm-1": 664, "symmetry": "B1", "area_percent_of_strongest": 1, "kinetic_energy_and_motion": "H 85%; turns NH₃ groups"}, {"frequency_cm-1": 673, "symmetry": "B2", "area_percent_of_strongest": "<1", "kinetic_energy_and_motion": "H 86%; turns NH₃ groups"}, {"frequency_cm-1": 685, "symmetry": "A1", "area_percent_of_strongest": 3, "kinetic_energy_and_motion": "H 84%; turns NH₃ groups"}, {"frequency_cm-1": 705, "symmetry": "A2", "area_percent_of_strongest": 2, "kinetic_energy_and_motion": "H 78%; turns NH₃ groups"}, {"frequency_cm-1": 717, "symmetry": "A1", "area_percent_of_strongest": 1, "kinetic_energy_and_motion": "H 57%, O 31%; turns NH₃ groups"}, {"frequency_cm-1": 729, "symmetry": "A2", "area_percent_of_strongest": "<1", "kinetic_energy_and_motion": "H 66%, O 21%; turns NH₃ groups"}, {"frequency_cm-1": 737, "symmetry": "B2", "area_percent_of_strongest": "<1", "kinetic_energy_and_motion": "O 61%, H 31%; bends CO₃ groups"}, {"frequency_cm-1": 742, "symmetry": "B2", "area_percent_of_strongest": "<1", "kinetic_energy_and_motion": "O 84%; bends CO₃ groups"}, {"frequency_cm-1": 743, "symmetry": "A2", "area_percent_of_strongest": "<1", "kinetic_energy_and_motion": "O 79%; bends CO₃ groups"}, {"frequency_cm-1": 746, "symmetry": "A1", "area_percent_of_strongest": "<1", "kinetic_energy_and_motion": "O 62%, H 30%; bends CO₃ groups"}, {"frequency_cm-1": 746, "symmetry": "B1", "area_percent_of_strongest": "<1", "kinetic_energy_and_motion": "O 87%; bends CO₃ groups"}, {"frequency_cm-1": 750, "symmetry": "A1", "area_percent_of_strongest": "<1", "kinetic_energy_and_motion": "O 90%; bends CO₃ groups"}, {"frequency_cm-1": 754, "symmetry": "B1", "area_percent_of_strongest": "<1", "kinetic_energy_and_motion": "O 89%; bends CO₃ groups"}, {"frequency_cm-1": 758, "symmetry": "A2", "area_percent_of_strongest": "<1", "kinetic_energy_and_motion": "O 76%, H 16%; bends CO₃ groups"}, {"frequency_cm-1": 762, "symmetry": "B2", "area_percent_of_strongest": "<1", "kinetic_energy_and_motion": "H 51%, O 38%; turns NH₃ groups"}, {"frequency_cm-1": 763, "symmetry": "B1", "area_percent_of_strongest": "<1", "kinetic_energy_and_motion": "H 83%; turns NH₃ groups"}, {"frequency_cm-1": 837, "symmetry": "A1", "area_percent_of_strongest": "<1", "kinetic_energy_and_motion": "C 78%, O 22%; bends CO₃ groups"}, {"frequency_cm-1": 839, "symmetry": "B1", "area_percent_of_strongest": "<1", "kinetic_energy_and_motion": "C 77%, O 23%; bends CO₃ groups"}, {"frequency_cm-1": 839, "symmetry": "B2", "area_percent_of_strongest": "<1", "kinetic_energy_and_motion": "C 77%, O 23%; bends CO₃ groups"}, {"frequency_cm-1": 840, "symmetry": "A2", "area_percent_of_strongest": "<1", "kinetic_energy_and_motion": "C 76%, O 22%; bends CO₃ groups"}, {"frequency_cm-1": 1095, "symmetry": "A2", "area_percent_of_strongest": "<1", "kinetic_energy_and_motion": "O 99%; stretches C–O symmetrically"}, {"frequency_cm-1": 1096, "symmetry": "B1", "area_percent_of_strongest": "<1", "kinetic_energy_and_motion": "O 100%; stretches C–O symmetrically"}, {"frequency_cm-1": 1105, "symmetry": "B2", "area_percent_of_strongest": 3, "kinetic_energy_and_motion": "O 99%; stretches C–O symmetrically"}, {"frequency_cm-1": 1106, "symmetry": "A1", "area_percent_of_strongest": 35, "kinetic_energy_and_motion": "O 99%; stretches C–O symmetrically"}, {"frequency_cm-1": 1270, "symmetry": "A1", "area_percent_of_strongest": 2, "kinetic_energy_and_motion": "H 85%, N 15%; bends NH₃ groups"}, {"frequency_cm-1": 1271, "symmetry": "A2", "area_percent_of_strongest": "<1", "kinetic_energy_and_motion": "H 84%, N 15%; bends NH₃ groups"}, {"frequency_cm-1": 1286, "symmetry": "B1", "area_percent_of_strongest": "<1", "kinetic_energy_and_motion": "H 83%; bends NH₃ groups"}, {"frequency_cm-1": 1286, "symmetry": "B2", "area_percent_of_strongest": "<1", "kinetic_energy_and_motion": "H 84%; bends NH₃ groups"}, {"frequency_cm-1": 1410, "symmetry": "B1", "area_percent_of_strongest": "<1", "kinetic_energy_and_motion": "C 71%, O 25%; stretches C–O antisymmetrically"}, {"frequency_cm-1": 1432, "symmetry": "A1", "area_percent_of_strongest": 1, "kinetic_energy_and_motion": "C 72%, O 26%; stretches C–O antisymmetrically"}, {"frequency_cm-1": 1454, "symmetry": "B2", "area_percent_of_strongest": "<1", "kinetic_energy_and_motion": "C 70%, O 25%; stretches C–O antisymmetrically"}, {"frequency_cm-1": 1468, "symmetry": "A2", "area_percent_of_strongest": "<1", "kinetic_energy_and_motion": "C 72%, O 27%; stretches C–O antisymmetrically"}, {"frequency_cm-1": 1473, "symmetry": "A1", "area_percent_of_strongest": "<1", "kinetic_energy_and_motion": "C 72%, O 26%; stretches C–O antisymmetrically"}, {"frequency_cm-1": 1522, "symmetry": "B2", "area_percent_of_strongest": "<1", "kinetic_energy_and_motion": "C 70%, O 28%; stretches C–O antisymmetrically"}, {"frequency_cm-1": 1526, "symmetry": "A2", "area_percent_of_strongest": "<1", "kinetic_energy_and_motion": "C 69%, O 27%; stretches C–O antisymmetrically"}, {"frequency_cm-1": 1539, "symmetry": "B1", "area_percent_of_strongest": "<1", "kinetic_energy_and_motion": "C 71%, O 29%; stretches C–O antisymmetrically"}, {"frequency_cm-1": 1633, "symmetry": "B1", "area_percent_of_strongest": 4, "kinetic_energy_and_motion": "H 94%; bends NH₃ groups"}, {"frequency_cm-1": 1633, "symmetry": "A1", "area_percent_of_strongest": 3, "kinetic_energy_and_motion": "H 94%; bends NH₃ groups"}, {"frequency_cm-1": 1636, "symmetry": "B2", "area_percent_of_strongest": 1, "kinetic_energy_and_motion": "H 92%; bends NH₃ groups"}, {"frequency_cm-1": 1639, "symmetry": "A2", "area_percent_of_strongest": "<1", "kinetic_energy_and_motion": "H 91%; bends NH₃ groups"}, {"frequency_cm-1": 1670, "symmetry": "B2", "area_percent_of_strongest": "<1", "kinetic_energy_and_motion": "H 95%; bends NH₃ groups"}, {"frequency_cm-1": 1670, "symmetry": "A1", "area_percent_of_strongest": 1, "kinetic_energy_and_motion": "H 95%; bends NH₃ groups"}, {"frequency_cm-1": 1671, "symmetry": "A2", "area_percent_of_strongest": "<1", "kinetic_energy_and_motion": "H 95%; bends NH₃ groups"}, {"frequency_cm-1": 1674, "symmetry": "B1", "area_percent_of_strongest": "<1", "kinetic_energy_and_motion": "H 95%; bends NH₃ groups"}, {"frequency_cm-1": 3363, "symmetry": "B2", "area_percent_of_strongest": 2, "kinetic_energy_and_motion": "H 97%; stretches N–H symmetrically"}, {"frequency_cm-1": 3364, "symmetry": "B1", "area_percent_of_strongest": 1, "kinetic_energy_and_motion": "H 97%; stretches N–H symmetrically"}, {"frequency_cm-1": 3368, "symmetry": "A1", "area_percent_of_strongest": 100, "kinetic_energy_and_motion": "H 97%; stretches N–H symmetrically"}, {"frequency_cm-1": 3370, "symmetry": "A2", "area_percent_of_strongest": 3, "kinetic_energy_and_motion": "H 97%; stretches N–H symmetrically"}, {"frequency_cm-1": 3441, "symmetry": "A1", "area_percent_of_strongest": 25, "kinetic_energy_and_motion": "H 92%; stretches N–H antisymmetrically"}, {"frequency_cm-1": 3442, "symmetry": "A2", "area_percent_of_strongest": 2, "kinetic_energy_and_motion": "H 92%; stretches N–H antisymmetrically"}, {"frequency_cm-1": 3444, "symmetry": "B2", "area_percent_of_strongest": 9, "kinetic_energy_and_motion": "H 92%; stretches N–H antisymmetrically"}, {"frequency_cm-1": 3447, "symmetry": "B1", "area_percent_of_strongest": 5, "kinetic_energy_and_motion": "H 92%; stretches N–H antisymmetrically"}, {"frequency_cm-1": 3490, "symmetry": "A1", "area_percent_of_strongest": 13, "kinetic_energy_and_motion": "H 92%; stretches N–H antisymmetrically"}, {"frequency_cm-1": 3491, "symmetry": "A2", "area_percent_of_strongest": 5, "kinetic_energy_and_motion": "H 92%; stretches N–H antisymmetrically"}, {"frequency_cm-1": 3493, "symmetry": "B1", "area_percent_of_strongest": 5, "kinetic_energy_and_motion": "H 92%; stretches N–H antisymmetrically"}, {"frequency_cm-1": 3496, "symmetry": "B2", "area_percent_of_strongest": 1, "kinetic_energy_and_motion": "H 92%; stretches N–H antisymmetrically"}], "optical_modes_by_where_symmetry_allows_them": {"Raman": "27A2", "Raman and infrared": "26A1 + 26B1 + 26B2"}, "mean_electronic_permittivity": 2.45}, "structure": {"cell": {"a": 9.197, "b": 7.543, "c": 5.256}, "sites": [["Zn", "4a", 0.1425, 0.1826, 0], ["C", "4a", 0.122, 0.8617, 0.2579], ["O", "4a", -0.0148, 0.8935, 0.2242], ["O", "4a", 0.1606, 0.7189, 0.3733], ["O", "4a", 0.2181, 0.9688, 0.1746], ["N", "4a", 0.0606, 0.3456, 0.2606], ["H", "4a", 0.0447, 0.6303, 0.7114], ["H", "4a", 0.0611, 0.2818, 0.4321], ["H", "4a", 0.1099, 0.4656, 0.2863]], "relaxed_in": "r²SCAN+rVV10", "starting_structure": "a calculated one from the Materials Project"}, "ground_state": {"method": "r²SCAN+rVV10", "program": "dft", "energy_above_hull_meV_per_atom": 3, "magnetic_order": "none"}, "notes_on_the_results": {"notes": ["Its lines under 50 cm⁻¹ aren't counted among the strongest, in the shares or in the efficiencies. They lie close to the laser's own line, and their areas go nearly as the inverse square of an unsure frequency. As calculated, and in percent of the strongest line above 50 cm⁻¹, those areas are 6 at 45 and 26 at 49 cm⁻¹.", "In the vibration at 3368 cm⁻¹, with the largest move of an atom taken as 0.1 Å, the first-order changes of length include +0.05 to +0.10 Å for N–H (1.02 Å long).", "For the three strongest lines above 50 cm⁻¹, the sites with at least 15% of the kinetic energy are: H2 (52%) and H3 (32%) in the A1 line at 3368 cm⁻¹; O1 (40%), O3 (26%) and O2 (21%) in the A1 line at 378 cm⁻¹; O1 (34%), O2 (34%) and O3 (31%) in the A1 line at 1106 cm⁻¹. An element's sites are numbered in the structure's order.", "The remaining notes are on the crystal's structure and ground state.", "The crystal's relaxation moved far from the starting structure."]}, "run_times": {"this_property": ["r²SCAN+rVV10 finite-difference Γ-point phonons with their ground state (36 atoms, 45 k-points): 9.4 min on 16 vCPUs (Intel Xeon).", "r²SCAN DFPT permittivity and Born charges with their ground state (36 atoms, 45 k-points, further k-points of its own for the field's response): 19 s on 16 vCPUs (Intel Xeon).", "r²SCAN DFPT Raman tensors and χ⁽²⁾ with their ground state (36 atoms, 12 k-points, 45-point k-mesh for the density and further k-points of its own for the field's response): 84 s on 16 vCPUs (Intel Xeon).", "Together these used 3.0 vCPU-hours."]}}